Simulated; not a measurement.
{"formula": "Mg14MnCu", "space_group": "P-6m2", "property": "plasma frequency and Fermi velocity", "method": {"name": "r²SCAN", "program": "The DFT code and BoltzTraP2 26.3.1", "known_error": "In our tests on 28 metals, its plasma frequencies missed the measured ones by 13% in the median and were mostly too high, most of all in the magnets Fe and FeSn, at 1.7 and 2.6 times the measured."}, "notes": ["BoltzTraP2 interpolated the bands from 2366 irreducible k-points. The sums over the Fermi surface are at 300 K, without spin–orbit coupling. The plasma frequency is Drude's, unscreened. All electrons are taken to have one mean free path λ, which isn't calculated. Correlations that make electrons heavier are left out.", "These are the figures of the magnetic order that is given, and can change much with that order.", "The remaining notes are on the crystal's structure and ground state.", "r²SCAN can give a metal moments that are too large, or that the real one lacks, and can choose the wrong order."], "structure": {"cell": {"a": 6.235, "c": 9.956}, "sites": [["Mg", "2g", 0, 0, 0.2473], ["Mg", "3j", 0.8318, 0.1682, 0], ["Mg", "3k", 0.8348, 0.1652, 0.5], ["Mg", "6n", 0.4943, 0.5057, 0.2543], ["Mn", "1c", "1/3", "2/3", 0], ["Cu", "1d", "1/3", "2/3", 0.5]], "relaxed_in": "r²SCAN", "starting_structure": "a calculated one from the Alexandria database"}, "values": {"plasma_frequency_eV": 5.15, "rms_fermi_velocity_1e5_m_per_s": 7.48, "resistivity_times_mean_free_path_1e-16_ohm_m2": 15.0, "lowest_plasma_frequency_eV": 4.95, "highest_plasma_frequency_eV": 5.24, "resistivity_times_mean_free_path_along_best_axis_1e-16_ohm_m2": 14.5, "resistivity_times_mean_free_path_along_worst_axis_1e-16_ohm_m2": 16.3, "spin_polarisation_of_current_percent": 26}, "ground_state": {"method": "r²SCAN", "program": "dft", "energy_above_hull_meV_per_atom": 61, "magnetic_order": "ferromagnetic"}, "notes_on_the_results": {"notes": ["The plasma frequency is 5.24 eV in the ab plane and 4.95 along c, with a root mean square of 5.15.", "The resistivity times λ is 14.5 × 10⁻¹⁶ Ω m² in the ab plane and 16.3 along c, with a harmonic mean of 15.0.", "The mean plasma frequency is 4.09 eV for the majority spin and 3.13 eV for the minority spin, which add in squares. In these sums the two spins have 0.16 and 0.22 states per eV and atom, with root-mean-square velocities of 9.17 and 5.97 × 10⁵ m/s. With one relaxation time, the current's spin polarisation is 26%, in favour of the majority spin."]}, "run_times": {"this_property": ["r²SCAN single point with band energies, 15 runs (16 atoms, 847 k-points, spin-polarised): from 53 s (bands at 30 k-points) to 3.6 min (bands at 320 k-points) on 16 vCPUs, summing to 32 min.", "BoltzTraP2, band interpolation and Boltzmann transport, 6 runs (16 atoms): from 10 s (26 bands, 30 irreducible k-points) to 69 s (26 bands, 2,366 irreducible k-points) on 4 vCPUs (AMD EPYC), summing to 2.8 min.", "Together these used 8.7 vCPU-hours."]}}